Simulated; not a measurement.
{"material": "amorphous Si₁₄As₉Te₇₁S₆", "nominal_atomic_percent": {"As": 9.0, "S": 6.0, "Si": 14.0, "Te": 71.0}, "how_its_cells_were_made": "A learned potential (a NEP) cooled 6 melts of about 100 atoms (starting temperature 1200 K) at 0.7 K/ps, under 0.3 GPa, and another, PET-MAD, annealed them. VASP, in r²SCAN+rVV10 without spin, then relaxed each glass's atoms and volume at 0 K. The melts were cooled under a load, which was chosen to bring six trial glasses near their measured densities. So fast a quench leaves more disorder than a real glass has, and the composition may really crystallise or unmix.", "cell": "Number 5 of 6. One cell's values scatter about the glass's.", "atoms_in_the_cell": {"As": 8, "S": 6, "Si": 14, "Te": 70}, "structure": {"method": "A learned potential's quench, last relaxed in r²SCAN+rVV10 by our DFT code.", "cubic_cell_side_angstrom": 15.095, "positions_angstrom": {"As": [[8.3, 11.07, 13.55], [12.9, 0.44, 6.57], [12.59, 3.31, 14.9], [7.35, 4.44, 12.8], [11.49, 14.19, 8.1], [0.77, 6.32, 10.95], [6.24, 12.27, 14.19], [9.86, 4.17, 12.99]], "S": [[14.93, 14.68, 14.25], [2.33, 9.02, 13.09], [0.06, 11.68, 12.57], [13.54, 11.74, 0.67], [14.83, 5.63, 7.75], [1.87, 12.43, 0.41]], "Si": [[11.67, 12.59, 15.03], [13.99, 1.93, 3.35], [7.28, 6.48, 11.54], [14.19, 5.18, 5.71], [1.92, 14.48, 14.84], [11.05, 1.66, 5.74], [12.81, 13.92, 4.82], [10.23, 6.19, 14.27], [9.25, 12.89, 12.32], [1.67, 6.55, 7.51], [0.26, 9.56, 12.89], [15.09, 12.58, 14.53], [1.92, 6.91, 12.94], [9.46, 7.13, 11.03]], "Te": [[3.29, 12.79, 4.56], [5.69, 8.13, 12.57], [12.73, 1.52, 11.66], [4.48, 6.92, 1.56], [9.86, 10.98, 0.63], [13.95, 4.15, 12.79], [1.06, 11.21, 3.9], [3.67, 10.09, 7.0], [3.87, 5.47, 13.33], [2.93, 5.65, 5.52], [10.71, 13.59, 3.35], [6.74, 11.37, 5.41], [13.56, 13.14, 9.47], [7.21, 12.38, 2.89], [10.68, 4.97, 10.67], [4.47, 14.41, 2.59], [11.36, 14.86, 0.98], [7.55, 1.18, 7.76], [1.86, 2.76, 10.7], [11.54, 2.5, 3.39], [11.76, 12.75, 12.53], [12.87, 11.75, 6.03], [5.29, 15.01, 6.68], [5.68, 3.38, 0.59], [6.91, 3.2, 10.51], [0.07, 2.86, 5.38], [0.16, 6.6, 3.92], [8.92, 5.14, 2.66], [3.71, 4.31, 2.29], [0.36, 12.91, 7.42], [10.7, 8.27, 12.9], [4.43, 8.57, 3.78], [14.72, 14.58, 3.33], [3.05, 6.36, 9.6], [6.83, 7.45, 5.55], [1.17, 9.02, 7.42], [6.44, 10.32, 11.0], [3.44, 1.31, 8.76], [2.41, 13.85, 9.28], [10.62, 1.01, 9.79], [14.42, 8.5, 10.82], [8.1, 6.7, 0.5], [2.1, 9.26, 2.24], [2.41, 0.98, 1.65], [13.83, 8.95, 4.7], [9.48, 8.36, 4.07], [8.91, 12.53, 9.82], [14.1, 8.8, 14.95], [3.3, 2.29, 13.05], [11.83, 9.21, 2.75], [3.54, 14.6, 12.96], [4.78, 3.91, 6.79], [10.77, 10.48, 9.57], [11.72, 5.67, 5.66], [6.91, 4.84, 4.79], [4.6, 1.83, 4.76], [12.02, 5.62, 0.91], [7.88, 2.54, 1.92], [10.8, 3.64, 7.31], [8.98, 0.15, 5.49], [0.18, 6.27, 14.69], [8.2, 0.08, 12.72], [9.38, 8.24, 8.75], [7.17, 14.51, 0.12], [6.7, 5.67, 9.18], [5.61, 10.8, 1.22], [5.89, 9.18, 8.49], [14.82, 2.95, 1.19], [0.05, 0.49, 10.41], [9.34, 10.57, 5.75]]}}, "density": {"method": "The volume that VASP's r²SCAN+rVV10 gave after the learned potential's quench.", "known_error": "It was about 4% under the measured density in 32 chalcogenide glasses and films.", "g_per_cm3": 4.88}, "thermal_conductivity": {"method": "Calculated by the harmonic theory of Allen and Feldman, in r²SCAN+rVV10 without spin, by our plane-wave PAW DFT code. That relaxed the cell's atoms again at its volume, to 0.003 eV/Å, and found its force constants by perturbation theory, at 300 eV and Γ. They were interpolated to 4×4×4 wavevectors. The long-ranged forces of the Born charges are left out in this cell, where the filled and empty levels at that k-point, which may be a defect's, lie within 0.5 eV, and the levels there are smeared by 0.05 eV. A mode's diffusivity sums its couplings to the others by the heat flux, and we gave that sum's delta function a Gaussian's standard deviation of 0.31 meV, which is four spacings of the lower half of the modes. The modes have Bose–Einstein statistics, and the structure is frozen at every temperature. Anharmonicity, the long free paths of sound waves, any electrons' heat and a film's interfaces are left out.", "known_error": "It usually reads low, and it failed its check on changes. For about 35 chalcogenide glasses and films at room temperature, it gave a median of about 0.75 of the measured value, and 0.6 to 1.15 for eight in ten. Most bulk selenides read about 0.7, as did Ge₂Sb₂Te₅, the best-measured film, while one laboratory's films and two Te-rich glasses mostly read high. It followed the changes among bulk Ge–Ga–Se glasses, but among like tellurides it did worse than assuming none. Other temperatures are unchecked, and many such glasses soften or crystallise below 600 K.", "at_300_k_w_per_m_k": 0.119, "along_x_y_and_z_at_300_k_w_per_m_k": [0.117, 0.118, 0.12], "by_temperature_w_per_m_k": {"100 K": 0.112, "150 K": 0.116, "200 K": 0.117, "250 K": 0.118, "300 K": 0.119, "400 K": 0.119, "500 K": 0.119, "600 K": 0.119}}, "run_times": ["r²SCAN+rVV10 relaxation, perturbation theory and Allen–Feldman sums in our DFT code (98 atoms): 1,076 s on 16 vCPUs (AMD EPYC)."]}